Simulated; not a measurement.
{"material": "Ag₃Sb on Si(111)", "family": "metallic compounds on silicon and germanium", "design": {"semiconductor": "Si", "face": "(111)", "contact": "Ag3Sb"}, "name": "Ag₃Sb on Si(111)", "semiconductor": "Si", "semiconductor_face": "(111)", "contact": "Ag3Sb", "contact_structure": "relaxed from COD 1510041", "contact_space_group": "Pmmn", "spin": "none, so any magnetic order is left out", "terminating_element": null, "segregated_element": null, "method": "Periodic cells of alternating semiconductor and contact, each with two interfaces and its own orientation of the contact, which takes the strain. The learned potential PET-MAD chose each cell's endings and arrangement. Our DFT code then relaxed all but the semiconductor's middle in r²SCAN (PAW, 480 eV). A barrier joins r²SCAN's Fermi level to the bulk's HSE06 band edges through the electrostatic potential in that middle, with spin–orbit coupling in the valence edge. It and the interface energy are means of the cell's two interfaces. The interface energy is against the bulk semiconductor and the strained contact, whose strain energy is the learned potential's, at the chemical potentials given, which are in the middle of any range that is left free, and against the pure element for any added atoms. That with no reservoir has each cell at the potentials that favour it least, of those that the two crystals allow. A relaxation has settled once its forces are under 0.12 eV/Å and the next step promises under 0.03 eV, or once they are under 0.35 eV/Å and two steps have gained under 0.03 eV.", "check_against_measurements": {"summary": "This method failed its comparison with measurements on such contacts. Against published barriers of 12 compound contacts on Si and Ge, half of them sputtered nitrides and most with one reading, it was 0.30 eV off (root mean square). The difference between two contacts was 0.36 eV off, which is worse than the 0.26 eV of predicting none, and had the right sign in only 7 of 18 pairs that differ by 0.2 eV or more. Three of the nitrides, including the worst miss, had an amorphous layer at the interface, which the calculation lacks, but it fails without them too. SiGe and interface energies are unchecked. So these values are this method's, and aren't known to be a real contact's.", "properties": {}}, "notes": ["every interface is clean and at 0 K; the search lets the outer 3 to 4 Å of each crystal mix, which for a reactive metal can take up most or all of the contact, as that may be only 11 Å thick", "the search is short and can miss the lowest arrangement, and the barriers have no image lowering or band bending", "the k-mesh is shifted to leave out the zone's centre, so states at a band's very edge aren't sampled; a negative barrier means that the Fermi level lies in the band, and its size is rough", "VASP supplied the band edges' small steps from the k-mesh to the true extrema, and the spin–orbit shift"], "electron_barrier_eV": 0.65, "hole_barrier_eV": 0.47, "hse06_band_gap_eV": 1.12, "interface_energy_J_per_m2": 0.57, "interface_energy_with_no_reservoir_J_per_m2": 0.57, "values_are": "means over the cells", "cells_without_a_result": 0, "barrier_standard_error_eV": 0.1, "barrier_standard_error_is": "from the 0.14 eV by which such a contact's cells usually scatter", "chemical_potentials_against_the_elements_eV": {"Si": 0.0, "Ag": 0.04, "Sb": 0.04}, "cells": [{"contact_face": "(001)", "contact_strains_percent": [2.3, -3.8], "area_angstrom2": 115.3, "formula": "Ag73Sb23Si143", "electron_barrier_eV": 0.66, "hole_barrier_eV": 0.46, "interface_energy_J_per_m2": 0.64, "k_mesh": [4, 4, 1], "largest_force_eV_per_angstrom": 0.079, "relaxation_settled": true, "thickest_mixed_layer_angstrom": 0.0, "contact_atoms": 96, "contact_atoms_over_3.6_angstrom_from_the_semiconductors": 69, "structure_from_the_learned_potential": {"lattice_angstrom": [[11.539, 0.0, 0.0], [-5.77, 9.993, 0.0], [5.373, -0.049, 41.486]], "species": ["Ag", "Ag", "Ag", "Ag", "Ag", "Ag", "Ag", "Ag", "Ag", "Ag", "Ag", "Ag", "Ag", "Ag", "Ag", "Ag", "Ag", "Ag", "Ag", "Sb", "Ag", "Ag", "Sb", "Sb", "Sb", "Si", "Si", "Si", "Si", "Si", "Si", "Si", "Si", "Si", "Si", "Si", "Si", "Si", "Si", "Si", "Si", "Si", "Si", "Si", "Si", "Si", "Si", "Si", "Si", "Si", "Si", "Si", "Si", "Si", "Si", "Si", "Si", "Si", "Si", "Si", "Si", "Si", "Si", "Si", "Si", "Si", "Si", "Si", "Si", "Si", "Si", "Si", "Si", "Si", "Si", "Si", "Si", "Si", "Si", "Si", "Si", "Si", "Si", "Si", "Si", "Si", "Si", "Si", "Si", "Si", "Si", "Si", "Si", "Si", "Si", "Si", "Si", "Si", "Si", "Si", "Si", "Si", "Si", "Si", "Si", "Si", "Si", "Si", "Si", "Si", "Si", "Si", "Si", "Si", "Si", "Si", "Si", "Si", "Si", "Si", "Si", "Si", "Si", "Si", "Si", "Si", "Si", "Si", "Si", "Si", "Si", "Si", "Si", "Si", "Si", "Si", "Si", "Si", "Si", "Si", "Si", "Si", "Si", "Si", "Si", "Si", "Si", "Si", "Si", "Si", "Si", "Si", "Si", "Si", "Si", "Si", "Si", "Si", "Si", "Si", "Si", "Si", "Si", "Si", "Si", "Si", "Si", "Si", "Ag", "Ag", "Ag", "Ag", "Sb", "Sb", "Ag", "Ag", "Sb", "Ag", "Ag", "Ag", "Ag", "Ag", "Ag", "Ag", "Ag", "Ag", "Ag", "Ag", "Ag", "Ag", "Ag", "Ag", "Ag", "Ag", "Ag", "Sb", "Sb", "Sb", "Sb", "Sb", "Sb", "Sb", "Sb", "Ag", "Ag", "Ag", "Ag", "Ag", "Ag", "Ag", "Ag", "Ag", "Ag", "Ag", "Ag", "Ag", "Ag", "Ag", "Ag", "Ag", "Ag", "Ag", "Ag", "Ag", "Ag", "Ag", "Ag", "Sb", "Sb", "Sb", "Sb", "Sb", "Sb", "Sb", "Sb", "Ag", "Ag", "Ag", "Ag"], "cartesian_positions_angstrom": [[4.859, 7.662, -16.438], [7.727, 2.589, -16.525], [4.843, 2.635, -16.473], [1.941, 7.674, -16.527], [-0.895, 2.576, -16.524], [1.96, 2.572, -16.449], [-3.772, 7.494, -16.331], [-0.926, 7.623, -16.263], [7.693, 0.048, -14.87], [10.604, 0.162, -14.828], [-3.822, 9.828, -14.378], [7.766, 4.948, -14.675], [-0.956, 4.966, -13.909], [-0.901, 9.828, -14.064], [4.893, 4.962, -14.049], [1.987, 5.059, -13.869], [6.304, 7.327, -13.844], [6.245, 2.402, -13.938], [0.531, 2.447, -13.884], [3.456, 2.368, -13.822], [-2.36, 7.337, -13.779], [0.601, 7.529, -13.763], [8.996, 2.436, -13.867], [3.482, 7.886, -13.81], [-3.868, 8.906, -11.647], [-1.851, 5.591, -11.545], [0.005, 8.897, -11.604], [5.748, 5.563, -11.61], [1.916, 5.529, -11.396], [0.023, 2.279, -11.436], [7.789, 2.243, -11.436], [3.786, 8.779, -11.352], [3.826, 2.282, -11.257], [0.012, 6.709, -10.623], [7.7, 6.511, -10.657], [1.893, 9.993, -10.691], [5.826, 3.383, -10.69], [11.389, 0.083, -10.63], [-1.868, 3.405, -10.598], [3.973, 0.046, -10.596], [3.863, 6.574, -10.559], [1.885, 3.352, -10.496], [0.012, 6.686, -8.257], [7.697, 6.655, -8.277], [1.921, 9.999, -8.298], [5.798, 3.336, -8.291], [5.752, 9.988, -8.261], [-1.909, 3.356, -8.243], [-1.917, 9.987, -8.238], [3.858, 6.638, -8.22], [1.923, 3.336, -8.173], [9.606, 1.123, -7.474], [5.777, 7.765, -7.469], [-1.921, 7.765, -7.465], [1.936, 7.783, -7.467], [5.782, 1.118, -7.473], [1.915, 1.098, -7.464], [7.701, 4.445, -7.46], [0.004, 4.468, -7.447], [3.873, 4.424, -7.449], [7.693, 4.442, -5.104], [5.77, 7.773, -5.104], [9.616, 1.11, -5.104], [0.0, 4.442, -5.104], [-1.923, 7.773, -5.104], [1.923, 1.11, -5.104], [3.846, 4.442, -5.104], [1.923, 7.773, -5.104], [5.77, 1.11, -5.104], [-1.923, 5.552, -4.318], [-3.846, 8.883, -4.318], [0.0, 2.221, -4.318], [1.923, 5.552, -4.318], [0.0, 8.883, -4.318], [3.846, 2.221, -4.318], [5.77, 5.552, -4.318], [3.846, 8.883, -4.318], [7.693, 2.221, -4.318], [-1.923, 5.552, -1.963], [-3.846, 8.883, -1.963], [0.0, 2.221, -1.963], [1.923, 5.552, -1.963], [0.0, 8.883, -1.963], [3.846, 2.221, -1.963], [5.77, 5.552, -1.963], [3.846, 8.883, -1.963], [7.693, 2.221, -1.963], [0.0, 6.662, -1.178], [-1.923, 9.993, -1.178], [1.923, 3.331, -1.178], [3.846, 6.662, -1.178], [1.923, 9.993, -1.178], [5.77, 3.331, -1.178], [-3.846, 6.662, -1.178], [0.0, 0.0, -1.178], [-1.923, 3.331, -1.178], [0.0, 6.662, 1.178], [-1.923, 9.993, 1.178], [1.923, 3.331, 1.178], [3.846, 6.662, 1.178], [1.923, 9.993, 1.178], [5.77, 3.331, 1.178], [-3.846, 6.662, 1.178], [5.77, 9.993, 1.178], [-1.923, 3.331, 1.178], [1.923, 7.773, 1.963], [5.77, 1.11, 1.963], [3.846, 4.442, 1.963], [5.77, 7.773, 1.963], [9.616, 1.11, 1.963], [7.693, 4.442, 1.963], [-1.923, 7.773, 1.963], [1.923, 1.11, 1.963], [0.0, 4.442, 1.963], [1.923, 7.773, 4.318], [5.77, 1.11, 4.318], [3.846, 4.442, 4.318], [5.77, 7.773, 4.318], [9.616, 1.11, 4.318], [7.693, 4.442, 4.318], [-1.923, 7.773, 4.318], [1.923, 1.11, 4.318], [0.0, 4.442, 4.318], [3.846, 8.883, 5.104], [7.693, 2.221, 5.104], [5.77, 5.552, 5.104], [-3.846, 8.883, 5.104], [0.0, 2.221, 5.104], [-1.923, 5.552, 5.104], [0.0, 8.883, 5.104], [3.846, 2.221, 5.104], [1.923, 5.552, 5.104], [-0.002, 8.89, 7.46], [3.843, 8.87, 7.451], [3.846, 2.211, 7.46], [-3.865, 8.87, 7.452], [7.688, 2.21, 7.47], [-0.01, 2.221, 7.464], [1.908, 5.581, 7.461], [5.762, 5.534, 7.472], [-1.92, 5.555, 7.479], [-1.944, 9.972, 8.232], [1.928, 3.352, 8.19], [1.934, 9.978, 8.257], [9.601, 3.325, 8.262], [-0.01, 6.696, 8.293], [5.754, 9.983, 8.232], [5.765, 3.312, 8.283], [3.846, 6.658, 8.259], [7.682, 6.654, 8.249], [1.964, 3.378, 10.525], [-1.977, 9.932, 10.59], [1.957, 9.947, 10.63], [9.579, 3.316, 10.639], [-0.012, 6.761, 10.682], [5.717, 9.979, 10.592], [3.841, 6.652, 10.629], [5.753, 3.301, 10.677], [7.672, 6.654, 10.616], [0.008, 4.483, 11.223], [5.742, 1.019, 11.321], [1.876, 1.149, 11.258], [3.855, 4.452, 11.491], [7.661, 4.449, 11.477], [9.618, 1.104, 11.514], [-2.006, 7.756, 11.58], [1.975, 7.754, 11.582], [5.756, 7.768, 11.476], [5.771, 9.262, 13.692], [-2.789, 9.211, 13.801], [5.834, 4.291, 13.597], [2.924, 9.657, 13.563], [5.715, 0.168, 13.794], [0.094, 4.559, 13.798], [8.768, 4.42, 13.756], [3.026, 4.243, 13.86], [1.731, 1.696, 13.778], [10.39, 1.926, 13.926], [4.275, 6.826, 13.649], [1.486, 7.343, 14.123], [-1.396, 6.943, 14.084], [7.224, 6.802, 13.582], [7.469, 2.146, 14.566], [-4.314, 10.092, 16.162], [10.138, 0.082, 16.168], [7.269, 4.982, 16.106], [4.325, 0.134, 16.281], [4.463, 5.007, 16.151], [1.564, 5.123, 16.197], [7.282, -0.134, 16.25], [-1.397, 5.017, 16.299], [5.841, 7.525, 16.094], [0.012, 7.503, 16.835], [0.113, 2.554, 16.978], [5.846, 2.551, 16.91], [3.057, 7.529, 16.829], [-2.901, 7.545, 16.746], [8.806, 2.548, 17.038], [2.964, 2.65, 17.061], [0.095, 0.044, 18.864], [5.872, 0.028, 18.897], [0.1, 5.111, 18.913], [5.889, 5.117, 18.884], [8.759, 0.044, 18.935], [2.968, 0.045, 18.886], [-2.794, 5.111, 18.937], [2.99, 5.116, 18.911], [4.434, 7.576, 19.682], [-1.326, 7.566, 19.699], [-1.318, 2.566, 19.782], [4.436, 2.614, 19.664], [-4.215, 7.574, 19.661], [1.568, 7.565, 19.76], [1.567, 2.579, 19.75], [7.32, 2.592, 19.685], [10.183, 0.085, 21.49], [4.431, 0.075, 21.447], [-1.327, 5.054, 21.527], [4.442, 5.101, 21.499], [1.535, 0.064, 21.445], [7.334, 0.095, 21.504], [1.559, 5.105, 21.537], [7.336, 5.066, 21.564], [5.876, 7.533, 22.287], [0.127, 7.551, 22.346], [0.136, 2.602, 22.316], [5.88, 2.62, 22.254], [3.029, 7.546, 22.433], [-2.78, 7.532, 22.344], [8.734, 2.615, 22.386], [3.037, 2.618, 22.346], [0.022, 0.058, 24.16], [6.008, 0.044, 24.256], [0.034, 5.089, 24.353], [5.9, 5.067, 25.124], [8.812, -0.008, 24.662], [3.014, 0.079, 24.032], [-2.803, 5.104, 24.733], [3.122, 5.059, 24.249]]}, "structure_relaxed_in_r2scan": {"lattice_angstrom": [[11.539, 0.0, 0.0], [-5.77, 9.993, 0.0], [5.389, -0.045, 41.49]], "species": ["Ag", "Ag", "Ag", "Ag", "Ag", "Ag", "Ag", "Ag", "Ag", "Ag", "Ag", "Ag", "Ag", "Ag", "Ag", "Ag", "Ag", "Ag", "Ag", "Sb", "Ag", "Ag", "Sb", "Sb", "Sb", "Si", "Si", "Si", "Si", "Si", "Si", "Si", "Si", "Si", "Si", "Si", "Si", "Si", "Si", "Si", "Si", "Si", "Si", "Si", "Si", "Si", "Si", "Si", "Si", "Si", "Si", "Si", "Si", "Si", "Si", "Si", "Si", "Si", "Si", "Si", "Si", "Si", "Si", "Si", "Si", "Si", "Si", "Si", "Si", "Si", "Si", "Si", "Si", "Si", "Si", "Si", "Si", "Si", "Si", "Si", "Si", "Si", "Si", "Si", "Si", "Si", "Si", "Si", "Si", "Si", "Si", "Si", "Si", "Si", "Si", "Si", "Si", "Si", "Si", "Si", "Si", "Si", "Si", "Si", "Si", "Si", "Si", "Si", "Si", "Si", "Si", "Si", "Si", "Si", "Si", "Si", "Si", "Si", "Si", "Si", "Si", "Si", "Si", "Si", "Si", "Si", "Si", "Si", "Si", "Si", "Si", "Si", "Si", "Si", "Si", "Si", "Si", "Si", "Si", "Si", "Si", "Si", "Si", "Si", "Si", "Si", "Si", "Si", "Si", "Si", "Si", "Si", "Si", "Si", "Si", "Si", "Si", "Si", "Si", "Si", "Si", "Si", "Si", "Si", "Si", "Si", "Si", "Si", "Ag", "Ag", "Ag", "Ag", "Sb", "Sb", "Ag", "Ag", "Sb", "Ag", "Ag", "Ag", "Ag", "Ag", "Ag", "Ag", "Ag", "Ag", "Ag", "Ag", "Ag", "Ag", "Ag", "Ag", "Ag", "Ag", "Ag", "Sb", "Sb", "Sb", "Sb", "Sb", "Sb", "Sb", "Sb", "Ag", "Ag", "Ag", "Ag", "Ag", "Ag", "Ag", "Ag", "Ag", "Ag", "Ag", "Ag", "Ag", "Ag", "Ag", "Ag", "Ag", "Ag", "Ag", "Ag", "Ag", "Ag", "Ag", "Ag", "Sb", "Sb", "Sb", "Sb", "Sb", "Sb", "Sb", "Sb", "Ag", "Ag", "Ag", "Ag"], "cartesian_positions_angstrom": [[4.881, 7.677, -16.421], [7.728, 2.598, -16.514], [4.834, 2.686, -16.52], [1.928, 7.691, -16.528], [-0.901, 2.58, -16.517], [1.942, 2.598, -16.456], [-3.763, 7.5, -16.284], [-0.927, 7.631, -16.228], [7.7, 0.042, -14.919], [10.616, 0.16, -14.863], [-3.833, 9.793, -14.331], [7.762, 4.953, -14.713], [-0.961, 4.964, -13.856], [-0.895, 9.812, -14.024], [4.889, 4.966, -13.994], [1.961, 5.053, -13.84], [6.308, 7.314, -13.821], [6.222, 2.404, -14.028], [0.536, 2.429, -13.88], [3.464, 2.348, -13.834], [-2.347, 7.329, -13.767], [0.625, 7.552, -13.738], [8.947, 2.41, -13.862], [3.495, 7.91, -13.821], [-3.895, 8.909, -11.615], [-1.86, 5.594, -11.519], [-0.009, 8.901, -11.578], [5.759, 5.56, -11.588], [1.901, 5.525, -11.392], [0.029, 2.268, -11.443], [7.801, 2.247, -11.416], [3.782, 8.782, -11.341], [3.814, 2.281, -11.253], [0.006, 6.711, -10.616], [7.699, 6.517, -10.638], [1.888, 9.993, -10.691], [5.818, 3.374, -10.699], [11.376, 0.089, -10.61], [-1.856, 3.404, -10.596], [3.955, 0.048, -10.59], [3.854, 6.572, -10.566], [1.879, 3.353, -10.488], [0.01, 6.688, -8.255], [7.696, 6.65, -8.267], [1.919, 9.997, -8.299], [5.798, 3.33, -8.298], [5.743, 9.98, -8.253], [-1.9, 3.355, -8.243], [-1.922, 9.989, -8.236], [3.855, 6.628, -8.225], [1.922, 3.334, -8.171], [9.604, 1.122, -7.474], [5.77, 7.758, -7.469], [-1.923, 7.766, -7.465], [1.936, 7.781, -7.47], [5.778, 1.115, -7.475], [1.908, 1.098, -7.464], [7.702, 4.439, -7.462], [0.005, 4.471, -7.444], [3.872, 4.418, -7.45], [7.693, 4.442, -5.104], [5.77, 7.773, -5.104], [9.616, 1.11, -5.104], [0.0, 4.442, -5.104], [-1.923, 7.773, -5.104], [1.923, 1.11, -5.104], [3.846, 4.442, -5.104], [1.923, 7.773, -5.104], [5.77, 1.11, -5.104], [-1.923, 5.552, -4.318], [-3.846, 8.883, -4.318], [0.0, 2.221, -4.318], [1.923, 5.552, -4.318], [0.0, 8.883, -4.318], [3.846, 2.221, -4.318], [5.77, 5.552, -4.318], [3.846, 8.883, -4.318], [7.693, 2.221, -4.318], [-1.923, 5.552, -1.963], [-3.846, 8.883, -1.963], [0.0, 2.221, -1.963], [1.923, 5.552, -1.963], [0.0, 8.883, -1.963], [3.846, 2.221, -1.963], [5.77, 5.552, -1.963], [3.846, 8.883, -1.963], [7.693, 2.221, -1.963], [0.0, 6.662, -1.178], [-1.923, 9.993, -1.178], [1.923, 3.331, -1.178], [3.846, 6.662, -1.178], [1.923, 9.993, -1.178], [5.77, 3.331, -1.178], [-3.846, 6.662, -1.178], [0.0, 0.0, -1.178], [-1.923, 3.331, -1.178], [0.0, 6.662, 1.178], [-1.923, 9.993, 1.178], [1.923, 3.331, 1.178], [3.846, 6.662, 1.178], [1.923, 9.993, 1.178], [5.77, 3.331, 1.178], [-3.846, 6.662, 1.178], [5.77, 9.993, 1.178], [-1.923, 3.331, 1.178], [1.923, 7.773, 1.963], [5.77, 1.11, 1.963], [3.846, 4.442, 1.963], [5.77, 7.773, 1.963], [9.616, 1.11, 1.963], [7.693, 4.442, 1.963], [-1.923, 7.773, 1.963], [1.923, 1.11, 1.963], [0.0, 4.442, 1.963], [1.923, 7.773, 4.318], [5.77, 1.11, 4.318], [3.846, 4.442, 4.318], [5.77, 7.773, 4.318], [9.616, 1.11, 4.318], [7.693, 4.442, 4.318], [-1.923, 7.773, 4.318], [1.923, 1.11, 4.318], [0.0, 4.442, 4.318], [3.846, 8.883, 5.104], [7.693, 2.221, 5.104], [5.77, 5.552, 5.104], [-3.846, 8.883, 5.104], [0.0, 2.221, 5.104], [-1.923, 5.552, 5.104], [0.0, 8.883, 5.104], [3.846, 2.221, 5.104], [1.923, 5.552, 5.104], [0.001, 8.893, 7.462], [3.848, 8.871, 7.454], [3.848, 2.208, 7.46], [-3.861, 8.867, 7.454], [7.694, 2.208, 7.473], [-0.006, 2.221, 7.464], [1.912, 5.585, 7.46], [5.766, 5.532, 7.468], [-1.917, 5.558, 7.479], [-1.942, 9.973, 8.237], [1.931, 3.356, 8.182], [1.938, 9.979, 8.267], [9.607, 3.329, 8.26], [-0.006, 6.698, 8.293], [5.76, 9.985, 8.237], [5.768, 3.308, 8.275], [3.854, 6.656, 8.253], [7.681, 6.651, 8.249], [1.956, 3.373, 10.514], [-1.969, 9.922, 10.595], [1.973, 9.944, 10.645], [9.588, 3.322, 10.631], [-0.007, 6.76, 10.681], [5.721, 9.984, 10.596], [3.846, 6.651, 10.62], [5.752, 3.291, 10.669], [7.672, 6.657, 10.612], [0.012, 4.485, 11.224], [5.751, 1.014, 11.327], [1.886, 1.149, 11.246], [3.853, 4.444, 11.456], [7.659, 4.443, 11.437], [9.631, 1.122, 11.504], [-2.001, 7.746, 11.571], [1.983, 7.744, 11.566], [5.755, 7.77, 11.456], [5.785, 9.25, 13.708], [-2.769, 9.18, 13.781], [5.835, 4.309, 13.6], [2.949, 9.688, 13.562], [5.713, 0.23, 13.813], [0.082, 4.538, 13.811], [8.772, 4.435, 13.71], [3.036, 4.253, 13.824], [1.787, 1.653, 13.782], [10.42, 1.92, 13.914], [4.275, 6.834, 13.643], [1.5, 7.372, 14.103], [-1.381, 6.926, 14.067], [7.214, 6.808, 13.593], [7.48, 2.175, 14.564], [-4.313, 10.085, 16.171], [10.153, 0.093, 16.162], [7.26, 4.988, 16.062], [4.319, 0.116, 16.266], [4.456, 5.02, 16.125], [1.583, 5.152, 16.171], [7.306, -0.122, 16.213], [-1.413, 5.038, 16.297], [5.825, 7.528, 16.053], [0.003, 7.526, 16.78], [0.109, 2.575, 16.964], [5.83, 2.549, 16.852], [3.062, 7.555, 16.901], [-2.93, 7.554, 16.826], [8.805, 2.546, 17.051], [2.962, 2.65, 17.072], [0.088, 0.044, 18.89], [5.873, 0.028, 18.873], [0.099, 5.114, 18.869], [5.874, 5.11, 18.856], [8.763, 0.048, 18.923], [2.971, 0.02, 18.876], [-2.799, 5.099, 18.928], [2.983, 5.106, 18.897], [4.43, 7.572, 19.733], [-1.327, 7.552, 19.719], [-1.32, 2.557, 19.807], [4.432, 2.606, 19.66], [-4.223, 7.557, 19.693], [1.555, 7.555, 19.768], [1.558, 2.57, 19.752], [7.301, 2.596, 19.688], [10.176, 0.092, 21.511], [4.428, 0.058, 21.414], [-1.341, 5.044, 21.49], [4.431, 5.106, 21.467], [1.542, 0.049, 21.431], [7.328, 0.077, 21.468], [1.553, 5.104, 21.492], [7.329, 5.067, 21.515], [5.877, 7.524, 22.307], [0.128, 7.555, 22.35], [0.12, 2.593, 22.322], [5.861, 2.612, 22.236], [3.036, 7.556, 22.435], [-2.802, 7.512, 22.374], [8.704, 2.641, 22.406], [3.016, 2.632, 22.37], [0.011, 0.084, 24.16], [6.017, 0.07, 24.223], [0.065, 5.133, 24.254], [5.897, 5.086, 25.178], [8.818, -0.006, 24.773], [3.031, 0.077, 24.011], [-2.779, 5.138, 24.788], [3.128, 5.081, 24.221]]}}, {"contact_face": "(100)", "contact_strains_percent": [-3.8, -6.0], "area_angstrom2": 115.3, "formula": "Ag84Sb27Si143", "electron_barrier_eV": 0.64, "hole_barrier_eV": 0.47, "interface_energy_J_per_m2": 0.51, "rough_electron_barriers_at_the_semiconductors_upper_and_lower_faces_from_the_field_in_its_middle_eV": [0.59, 0.7], "k_mesh": [4, 4, 1], "largest_force_eV_per_angstrom": 0.058, "relaxation_settled": true, "thickest_mixed_layer_angstrom": 0.0, "contact_atoms": 111, "contact_atoms_over_3.6_angstrom_from_the_semiconductors": 82, "structure_from_the_learned_potential": {"lattice_angstrom": [[11.539, 0.0, 0.0], [-5.77, 9.993, 0.0], [-3.537, 3.557, 43.596]], "species": ["Ag", "Ag", "Ag", "Ag", "Sb", "Ag", "Ag", "Sb", "Ag", "Ag", "Ag", "Ag", "Ag", "Sb", "Ag", "Sb", "Ag", "Ag", "Ag", "Ag", "Ag", "Sb", "Ag", "Ag", "Sb", "Ag", "Ag", "Sb", "Ag", "Ag", "Ag", "Si", "Si", "Si", "Si", "Si", "Si", "Si", "Si", "Si", "Si", "Si", "Si", "Si", "Si", "Si", "Si", "Si", "Si", "Si", "Si", "Si", "Si", "Si", "Si", "Si", "Si", "Si", "Si", "Si", "Si", "Si", "Si", "Si", "Si", "Si", "Si", "Si", "Si", "Si", "Si", "Si", "Si", "Si", "Si", "Si", "Si", "Si", "Si", "Si", "Si", "Si", "Si", "Si", "Si", "Si", "Si", "Si", "Si", "Si", "Si", "Si", "Si", "Si", "Si", "Si", "Si", "Si", "Si", "Si", "Si", "Si", "Si", "Si", "Si", "Si", "Si", "Si", "Si", "Si", "Si", "Si", "Si", "Si", "Si", "Si", "Si", "Si", "Si", "Si", "Si", "Si", "Si", "Si", "Si", "Si", "Si", "Si", "Si", "Si", "Si", "Si", "Si", "Si", "Si", "Si", "Si", "Si", "Si", "Si", "Si", "Si", "Si", "Si", "Si", "Si", "Si", "Si", "Si", "Si", "Si", "Si", "Si", "Si", "Si", "Si", "Si", "Si", "Si", "Si", "Si", "Si", "Si", "Si", "Si", "Si", "Si", "Si", "Si", "Si", "Si", "Si", "Si", "Si", "Sb", "Sb", "Sb", "Sb", "Ag", "Ag", "Ag", "Ag", "Ag", "Ag", "Ag", "Ag", "Ag", "Ag", "Ag", "Ag", "Ag", "Ag", "Ag", "Ag", "Sb", "Ag", "Ag", "Ag", "Ag", "Ag", "Ag", "Sb", "Ag", "Sb", "Ag", "Sb", "Ag", "Ag", "Ag", "Ag", "Ag", "Ag", "Ag", "Ag", "Ag", "Ag", "Ag", "Ag", "Sb", "Sb", "Sb", "Sb", "Ag", "Ag", "Ag", "Ag", "Ag", "Ag", "Ag", "Ag", "Ag", "Ag", "Ag", "Ag", "Sb", "Sb", "Sb", "Sb", "Ag", "Ag", "Ag", "Ag", "Ag", "Ag", "Ag", "Ag", "Ag", "Ag", "Ag", "Ag", "Sb", "Sb", "Sb", "Sb"], "cartesian_positions_angstrom": [[-0.778, 4.298, -16.52], [6.473, 6.832, -16.518], [7.918, 4.304, -16.504], [9.347, 1.825, -16.512], [2.075, 9.283, -16.458], [3.567, 6.814, -16.438], [2.145, 4.338, -16.437], [5.005, 4.285, -16.464], [6.412, 1.779, -16.405], [5.027, 9.304, -16.449], [0.712, 6.804, -16.423], [-0.808, 9.324, -16.343], [3.565, 1.781, -16.329], [0.683, 1.792, -16.441], [-3.652, 9.33, -16.264], [-2.232, 6.817, -16.287], [6.454, 0.0, -13.892], [9.356, 0.16, -13.867], [-0.627, 2.7, -13.913], [5.01, 2.558, -13.868], [6.471, 5.113, -13.88], [4.939, 7.736, -13.963], [3.682, 5.162, -13.829], [-2.187, 5.162, -13.879], [0.887, 5.262, -13.868], [-3.699, 7.68, -13.793], [-0.739, 7.628, -13.744], [7.919, 2.575, -13.781], [2.23, 2.65, -13.682], [0.744, 0.225, -13.641], [3.594, 0.111, -13.648], [-0.003, 8.918, -11.548], [3.877, 2.215, -11.506], [-3.789, 8.908, -11.476], [0.03, 2.185, -11.478], [3.898, 8.884, -11.489], [5.774, 5.509, -11.454], [-1.942, 5.576, -11.407], [1.862, 5.532, -11.378], [7.747, 2.268, -11.218], [1.942, 9.97, -10.665], [3.843, 6.649, -10.683], [7.674, 6.676, -10.629], [3.884, 0.015, -10.618], [1.942, 3.294, -10.623], [-5.732, 9.977, -10.624], [-0.031, 6.717, -10.613], [5.758, 3.332, -10.571], [-1.835, 3.364, -10.569], [1.936, 9.983, -8.274], [3.836, 6.66, -8.288], [7.682, 6.674, -8.256], [-1.913, 9.999, -8.251], [1.933, 3.322, -8.251], [5.78, 9.985, -8.252], [-0.002, 6.684, -8.247], [5.768, 3.328, -8.219], [-1.891, 3.338, -8.22], [9.625, 1.106, -7.468], [7.704, 4.448, -7.467], [5.783, 1.102, -7.462], [5.758, 7.767, -7.467], [1.928, 7.775, -7.464], [-1.931, 7.778, -7.462], [3.846, 4.445, -7.461], [1.93, 1.105, -7.46], [0.021, 4.458, -7.458], [7.693, 4.442, -5.104], [5.77, 7.773, -5.104], [9.616, 1.11, -5.104], [0.0, 4.442, -5.104], [-1.923, 7.773, -5.104], [1.923, 1.11, -5.104], [3.846, 4.442, -5.104], [1.923, 7.773, -5.104], [5.77, 1.11, -5.104], [-1.923, 5.552, -4.318], [-3.846, 8.883, -4.318], [0.0, 2.221, -4.318], [1.923, 5.552, -4.318], [0.0, 8.883, -4.318], [3.846, 2.221, -4.318], [5.77, 5.552, -4.318], [3.846, 8.883, -4.318], [7.693, 2.221, -4.318], [-1.923, 5.552, -1.963], [-3.846, 8.883, -1.963], [0.0, 2.221, -1.963], [1.923, 5.552, -1.963], [0.0, 8.883, -1.963], [3.846, 2.221, -1.963], [5.77, 5.552, -1.963], [3.846, 8.883, -1.963], [7.693, 2.221, -1.963], [0.0, 6.662, -1.178], [-1.923, 9.993, -1.178], [1.923, 3.331, -1.178], [3.846, 6.662, -1.178], [1.923, 9.993, -1.178], [5.77, 3.331, -1.178], [-3.846, 6.662, -1.178], [0.0, 0.0, -1.178], [-1.923, 3.331, -1.178], [0.0, 6.662, 1.178], [-1.923, 9.993, 1.178], [1.923, 3.331, 1.178], [3.846, 6.662, 1.178], [1.923, 9.993, 1.178], [5.77, 3.331, 1.178], [-3.846, 6.662, 1.178], [5.77, 9.993, 1.178], [-1.923, 3.331, 1.178], [1.923, 7.773, 1.963], [5.77, 1.11, 1.963], [3.846, 4.442, 1.963], [5.77, 7.773, 1.963], [9.616, 1.11, 1.963], [7.693, 4.442, 1.963], [-1.923, 7.773, 1.963], [1.923, 1.11, 1.963], [0.0, 4.442, 1.963], [1.923, 7.773, 4.318], [5.77, 1.11, 4.318], [3.846, 4.442, 4.318], [5.77, 7.773, 4.318], [9.616, 1.11, 4.318], [7.693, 4.442, 4.318], [-1.923, 7.773, 4.318], [1.923, 1.11, 4.318], [0.0, 4.442, 4.318], [3.846, 8.883, 5.104], [7.693, 2.221, 5.104], [5.77, 5.552, 5.104], [-3.846, 8.883, 5.104], [0.0, 2.221, 5.104], [-1.923, 5.552, 5.104], [0.0, 8.883, 5.104], [3.846, 2.221, 5.104], [1.923, 5.552, 5.104], [-3.878, 8.866, 7.456], [-0.004, 2.252, 7.456], [5.768, 5.558, 7.462], [-1.927, 5.544, 7.461], [7.68, 2.22, 7.461], [3.834, 8.886, 7.462], [3.861, 2.201, 7.461], [-0.007, 8.868, 7.465], [1.928, 5.554, 7.465], [11.515, 0.033, 8.207], [-1.948, 9.953, 8.22], [1.952, 3.332, 8.227], [1.912, 9.99, 8.259], [5.769, 3.347, 8.253], [-3.841, 6.645, 8.263], [3.844, 6.667, 8.271], [9.592, 3.33, 8.26], [-0.002, 6.649, 8.268], [-0.053, 0.104, 10.544], [-1.994, 9.896, 10.563], [2.019, 3.323, 10.574], [7.675, 0.12, 10.628], [5.765, 3.378, 10.618], [-3.816, 6.626, 10.632], [3.954, 6.61, 10.649], [9.554, 3.316, 10.629], [-0.114, 6.573, 10.644], [5.842, 7.872, 11.257], [5.65, 1.124, 11.255], [0.024, 4.316, 11.313], [1.913, 1.108, 11.362], [9.578, 1.15, 11.547], [-1.954, 7.718, 11.575], [3.889, 4.443, 11.569], [7.672, 4.441, 11.586], [1.905, 7.774, 11.745], [6.079, 8.529, 13.75], [4.905, 1.148, 13.738], [0.361, 3.827, 13.86], [7.724, 1.165, 13.974], [1.842, 1.219, 13.873], [9.022, 3.729, 13.86], [6.211, 3.699, 13.847], [-1.118, 6.317, 13.884], [-2.526, 8.698, 13.954], [7.576, 6.132, 14.007], [10.48, 1.184, 13.955], [3.326, 3.683, 13.971], [4.632, 6.103, 14.06], [0.439, 8.686, 14.229], [3.301, 8.651, 14.342], [1.824, 6.154, 14.398], [8.92, 2.156, 16.475], [-4.083, 9.617, 16.398], [5.971, 7.143, 16.533], [7.459, 4.629, 16.645], [6.012, 2.106, 16.419], [-1.236, 9.646, 16.593], [4.489, 4.613, 16.537], [-2.664, 7.141, 16.532], [-1.163, 4.627, 16.395], [0.251, 2.154, 16.426], [0.263, 7.14, 16.721], [1.706, 9.656, 16.658], [3.097, 2.186, 16.712], [3.111, 7.06, 16.773], [4.612, 9.711, 16.974], [1.506, 1.229, 19.177], [-1.376, 6.206, 19.231], [5.831, 3.712, 19.205], [2.951, 8.726, 19.364], [2.936, 3.694, 19.268], [0.074, 8.709, 19.278], [7.29, 6.194, 19.224], [10.184, 1.23, 19.467], [4.381, 1.23, 19.262], [1.49, 6.21, 19.341], [8.725, 3.725, 19.292], [5.838, 8.718, 19.453], [-2.831, 8.703, 19.205], [0.054, 3.724, 18.979], [7.268, 1.246, 19.163], [4.398, 6.187, 19.223], [2.917, 0.357, 21.858], [0.028, 5.339, 21.86], [7.245, 2.856, 21.877], [4.367, 7.836, 21.919], [1.448, 2.876, 21.851], [-1.42, 7.881, 21.864], [5.79, 5.368, 21.882], [8.674, 0.393, 21.913], [5.78, 0.366, 21.822], [2.887, 5.337, 21.869], [-1.417, 2.878, 21.881], [-4.293, 7.846, 21.872], [4.308, 2.845, 21.925], [1.431, 7.836, 21.924], [-2.884, 5.335, 21.894], [0.002, 0.358, 22.032], [1.513, 1.238, 24.598], [-1.383, 6.224, 24.549], [5.833, 3.715, 24.538], [2.946, 8.729, 24.5], [2.936, 3.697, 24.558], [0.045, 8.701, 24.525], [7.264, 6.192, 24.44], [10.159, 1.216, 24.594], [4.366, 1.228, 24.522], [1.47, 6.22, 24.516], [8.695, 3.731, 24.571], [5.805, 8.728, 24.529], [-2.805, 8.739, 24.524], [0.089, 3.741, 24.548], [7.305, 1.245, 24.462], [4.413, 6.241, 24.538]]}, "structure_relaxed_in_r2scan": {"lattice_angstrom": [[11.539, 0.0, 0.0], [-5.77, 9.993, 0.0], [-3.617, 3.545, 43.622]], "species": ["Ag", "Ag", "Ag", "Ag", "Sb", "Ag", "Ag", "Sb", "Ag", "Ag", "Ag", "Ag", "Ag", "Sb", "Ag", "Sb", "Ag", "Ag", "Ag", "Ag", "Ag", "Sb", "Ag", "Ag", "Sb", "Ag", "Ag", "Sb", "Ag", "Ag", "Ag", "Si", "Si", "Si", "Si", "Si", "Si", "Si", "Si", "Si", "Si", "Si", "Si", "Si", "Si", "Si", "Si", "Si", "Si", "Si", "Si", "Si", "Si", "Si", "Si", "Si", "Si", "Si", "Si", "Si", "Si", "Si", "Si", "Si", "Si", "Si", "Si", "Si", "Si", "Si", "Si", "Si", "Si", "Si", "Si", "Si", "Si", "Si", "Si", "Si", "Si", "Si", "Si", "Si", "Si", "Si", "Si", "Si", "Si", "Si", "Si", "Si", "Si", "Si", "Si", "Si", "Si", "Si", "Si", "Si", "Si", "Si", "Si", "Si", "Si", "Si", "Si", "Si", "Si", "Si", "Si", "Si", "Si", "Si", "Si", "Si", "Si", "Si", "Si", "Si", "Si", "Si", "Si", "Si", "Si", "Si", "Si", "Si", "Si", "Si", "Si", "Si", "Si", "Si", "Si", "Si", "Si", "Si", "Si", "Si", "Si", "Si", "Si", "Si", "Si", "Si", "Si", "Si", "Si", "Si", "Si", "Si", "Si", "Si", "Si", "Si", "Si", "Si", "Si", "Si", "Si", "Si", "Si", "Si", "Si", "Si", "Si", "Si", "Si", "Si", "Si", "Si", "Si", "Si", "Sb", "Sb", "Sb", "Sb", "Ag", "Ag", "Ag", "Ag", "Ag", "Ag", "Ag", "Ag", "Ag", "Ag", "Ag", "Ag", "Ag", "Ag", "Ag", "Ag", "Sb", "Ag", "Ag", "Ag", "Ag", "Ag", "Ag", "Sb", "Ag", "Sb", "Ag", "Sb", "Ag", "Ag", "Ag", "Ag", "Ag", "Ag", "Ag", "Ag", "Ag", "Ag", "Ag", "Ag", "Sb", "Sb", "Sb", "Sb", "Ag", "Ag", "Ag", "Ag", "Ag", "Ag", "Ag", "Ag", "Ag", "Ag", "Ag", "Ag", "Sb", "Sb", "Sb", "Sb", "Ag", "Ag", "Ag", "Ag", "Ag", "Ag", "Ag", "Ag", "Ag", "Ag", "Ag", "Ag", "Sb", "Sb", "Sb", "Sb"], "cartesian_positions_angstrom": [[-0.736, 4.319, -16.464], [6.51, 6.842, -16.466], [7.969, 4.333, -16.488], [9.422, 1.85, -16.518], [2.141, 9.282, -16.41], [3.607, 6.819, -16.58], [2.182, 4.342, -16.423], [5.05, 4.299, -16.547], [6.468, 1.802, -16.325], [5.081, 9.314, -16.371], [0.768, 6.838, -16.336], [-0.751, 9.356, -16.363], [3.624, 1.794, -16.292], [0.738, 1.786, -16.432], [-3.605, 9.339, -16.23], [-2.198, 6.847, -16.238], [6.477, -0.036, -13.878], [9.395, 0.198, -13.885], [-0.589, 2.698, -13.885], [5.022, 2.541, -13.822], [6.466, 5.114, -13.845], [4.828, 7.692, -13.944], [3.655, 5.105, -14.038], [-2.19, 5.153, -13.863], [0.89, 5.252, -13.844], [-3.732, 7.676, -13.751], [-0.744, 7.624, -13.693], [7.933, 2.58, -13.737], [2.26, 2.626, -13.642], [0.762, 0.208, -13.631], [3.608, 0.087, -13.737], [-0.024, 8.922, -11.53], [3.855, 2.228, -11.476], [-3.805, 8.914, -11.45], [-0.008, 2.174, -11.447], [3.89, 8.86, -11.471], [5.779, 5.505, -11.431], [-1.973, 5.58, -11.403], [1.803, 5.534, -11.357], [7.737, 2.268, -11.186], [1.929, 9.968, -10.674], [3.821, 6.619, -10.696], [7.66, 6.684, -10.606], [3.866, 0.027, -10.617], [1.906, 3.295, -10.62], [-5.75, 9.971, -10.612], [-0.07, 6.724, -10.595], [5.745, 3.329, -10.555], [-1.856, 3.374, -10.542], [1.932, 9.977, -8.281], [3.82, 6.642, -8.298], [7.667, 6.679, -8.245], [-1.92, 10.003, -8.251], [1.917, 3.319, -8.251], [5.768, 9.974, -8.246], [-0.025, 6.69, -8.237], [5.759, 3.325, -8.21], [-1.897, 3.342, -8.203], [9.617, 1.106, -7.47], [7.694, 4.45, -7.466], [5.779, 1.098, -7.462], [5.737, 7.758, -7.465], [1.918, 7.769, -7.469], [-1.948, 7.786, -7.455], [3.833, 4.437, -7.461], [1.918, 1.103, -7.462], [0.014, 4.462, -7.455], [7.693, 4.442, -5.104], [5.77, 7.773, -5.104], [9.616, 1.11, -5.104], [0.0, 4.442, -5.104], [-1.923, 7.773, -5.104], [1.923, 1.11, -5.104], [3.846, 4.442, -5.104], [1.923, 7.773, -5.104], [5.77, 1.11, -5.104], [-1.923, 5.552, -4.318], [-3.846, 8.883, -4.318], [0.0, 2.221, -4.318], [1.923, 5.552, -4.318], [0.0, 8.883, -4.318], [3.846, 2.221, -4.318], [5.77, 5.552, -4.318], [3.846, 8.883, -4.318], [7.693, 2.221, -4.318], [-1.923, 5.552, -1.963], [-3.846, 8.883, -1.963], [0.0, 2.221, -1.963], [1.923, 5.552, -1.963], [0.0, 8.883, -1.963], [3.846, 2.221, -1.963], [5.77, 5.552, -1.963], [3.846, 8.883, -1.963], [7.693, 2.221, -1.963], [0.0, 6.662, -1.178], [-1.923, 9.993, -1.178], [1.923, 3.331, -1.178], [3.846, 6.662, -1.178], [1.923, 9.993, -1.178], [5.77, 3.331, -1.178], [-3.846, 6.662, -1.178], [0.0, 0.0, -1.178], [-1.923, 3.331, -1.178], [0.0, 6.662, 1.178], [-1.923, 9.993, 1.178], [1.923, 3.331, 1.178], [3.846, 6.662, 1.178], [1.923, 9.993, 1.178], [5.77, 3.331, 1.178], [-3.846, 6.662, 1.178], [5.77, 9.993, 1.178], [-1.923, 3.331, 1.178], [1.923, 7.773, 1.963], [5.77, 1.11, 1.963], [3.846, 4.442, 1.963], [5.77, 7.773, 1.963], [9.616, 1.11, 1.963], [7.693, 4.442, 1.963], [-1.923, 7.773, 1.963], [1.923, 1.11, 1.963], [0.0, 4.442, 1.963], [1.923, 7.773, 4.318], [5.77, 1.11, 4.318], [3.846, 4.442, 4.318], [5.77, 7.773, 4.318], [9.616, 1.11, 4.318], [7.693, 4.442, 4.318], [-1.923, 7.773, 4.318], [1.923, 1.11, 4.318], [0.0, 4.442, 4.318], [3.846, 8.883, 5.104], [7.693, 2.221, 5.104], [5.77, 5.552, 5.104], [-3.846, 8.883, 5.104], [0.0, 2.221, 5.104], [-1.923, 5.552, 5.104], [0.0, 8.883, 5.104], [3.846, 2.221, 5.104], [1.923, 5.552, 5.104], [-3.873, 8.869, 7.452], [0.001, 2.257, 7.448], [5.773, 5.56, 7.463], [-1.926, 5.551, 7.462], [7.688, 2.219, 7.459], [3.841, 8.885, 7.464], [3.864, 2.199, 7.454], [-0.001, 8.865, 7.465], [1.936, 5.557, 7.467], [11.521, 0.043, 8.192], [-1.943, 9.953, 8.211], [1.957, 3.334, 8.21], [1.916, 9.989, 8.256], [5.772, 3.343, 8.237], [-3.84, 6.654, 8.271], [3.851, 6.668, 8.279], [9.6, 3.334, 8.251], [0.003, 6.647, 8.269], [-0.037, 0.096, 10.522], [-1.979, 9.904, 10.549], [2.019, 3.314, 10.548], [7.683, 0.098, 10.623], [5.777, 3.367, 10.593], [-3.824, 6.636, 10.641], [3.956, 6.603, 10.657], [9.559, 3.315, 10.615], [-0.109, 6.578, 10.645], [5.832, 7.878, 11.261], [5.669, 1.121, 11.247], [0.03, 4.314, 11.283], [1.926, 1.106, 11.358], [9.585, 1.145, 11.508], [-1.956, 7.729, 11.56], [3.898, 4.421, 11.536], [7.677, 4.444, 11.545], [1.912, 7.761, 11.762], [6.07, 8.542, 13.753], [4.91, 1.144, 13.736], [0.378, 3.831, 13.826], [7.725, 1.19, 13.946], [1.84, 1.218, 13.843], [8.971, 3.752, 13.82], [6.186, 3.773, 13.677], [-1.152, 6.301, 13.789], [-2.511, 8.674, 13.951], [7.56, 6.158, 14.232], [10.463, 1.193, 13.897], [3.349, 3.729, 13.943], [4.643, 6.137, 14.21], [0.403, 8.685, 14.279], [3.265, 8.666, 14.337], [1.808, 6.171, 14.386], [8.995, 2.108, 16.438], [-4.022, 9.591, 16.342], [6.014, 7.105, 16.596], [7.548, 4.586, 16.75], [6.093, 2.127, 16.236], [-1.188, 9.638, 16.624], [4.506, 4.58, 16.573], [-2.619, 7.137, 16.633], [-1.13, 4.619, 16.204], [0.313, 2.118, 16.337], [0.288, 7.111, 16.754], [1.757, 9.635, 16.631], [3.146, 2.163, 16.716], [3.122, 7.034, 16.73], [4.704, 9.7, 17.052], [1.47, 1.249, 19.138], [-1.384, 6.218, 19.337], [5.807, 3.731, 19.244], [2.943, 8.747, 19.343], [2.886, 3.702, 19.285], [0.078, 8.733, 19.258], [7.283, 6.216, 19.246], [10.177, 1.271, 19.511], [4.351, 1.24, 19.338], [1.462, 6.19, 19.366], [8.712, 3.721, 19.468], [5.798, 8.732, 19.612], [-2.846, 8.735, 19.334], [-0.0, 3.753, 18.77], [7.236, 1.293, 19.003], [4.382, 6.204, 19.173], [2.94, 0.404, 21.935], [0.058, 5.397, 21.937], [7.274, 2.902, 21.957], [4.39, 7.867, 22.023], [1.467, 2.907, 21.795], [-1.388, 7.943, 21.916], [5.814, 5.41, 21.871], [8.709, 0.428, 21.899], [5.826, 0.408, 21.793], [2.911, 5.36, 21.851], [-1.391, 2.902, 21.94], [-4.264, 7.886, 21.959], [4.332, 2.879, 21.986], [1.471, 7.861, 21.887], [-2.86, 5.369, 21.936], [0.023, 0.39, 22.15], [1.474, 1.201, 24.74], [-1.419, 6.173, 24.657], [5.793, 3.661, 24.653], [2.915, 8.699, 24.524], [2.893, 3.661, 24.595], [0.004, 8.656, 24.477], [7.213, 6.136, 24.43], [10.127, 1.174, 24.698], [4.308, 1.187, 24.526], [1.436, 6.184, 24.539], [8.656, 3.684, 24.682], [5.771, 8.681, 24.588], [-2.845, 8.687, 24.669], [0.051, 3.703, 24.435], [7.275, 1.206, 24.419], [4.362, 6.186, 24.624]]}}], "run_times": ["structure search with the learned potential PET-MAD, 2 runs (239 to 254 atoms): 987 to 1,239 s each on 16 vCPUs (AMD EPYC).", "r²SCAN relaxation in our DFT code, 2 runs (239 to 254 atoms): 174 to 680 s each on 60 vCPUs (AMD EPYC).", "r²SCAN single point in our DFT code (239 atoms): 655 s on 60 vCPUs (AMD EPYC).", "r²SCAN single point in our DFT code (254 atoms): 476 s on 60 vCPUs (AMD EPYC)."]}